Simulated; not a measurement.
{"formula": "HfPdPt", "space_group": "P-3m1", "property": "relaxed structure and formation energy", "method": {"name": "r²SCAN", "program": "our DFT code", "known_error": "On alloys and other crystals with few anions or none in our tests, it missed measured formation enthalpies by 0.05 eV per atom and volumes by 1.5% on average. Its competing phases and elements may have used any of our builds. Put on one zero, their energies agreed within 0.13 meV per atom in nine of ten, but about one magnetic run in fifty ended in another state."}, "notes": ["A learned potential took the relaxation's first steps, and DFT finished it. No distortion of lower symmetry was looked for, except any that an order of spins or orbitals brings, so the crystal may be unstable against one.", "The values with spin–orbit coupling rest on a further run, with no atom moved. All the others leave it out. In our tests on six compounds, our DFT code and VASP differed by 0.01 eV per atom on average in the coupling's effect on the formation energy.", "The hull is built from a list of measured and predicted phases of these elements, in the same method. Most of those were relaxed by a learned potential and then loosely by DFT, which in a few left the potential's cell as it was.", "In our tests the cohesive energies of 22 transition metals missed by 0.4 eV per atom on average, and a compound carries its elements' errors in proportion.", "The states at the Fermi level are averaged over about 0.1 eV.", "A label such as Pd1 counts that element's sites, in the structure's order.", "The crystal's structure is within 0.1 Å of space group P6_3/mmc.", "The formation energy is relative to hcp Hf, fcc Pd (ferromagnetic in r²SCAN, unlike the real metal; the moments lower that metal by about 10 meV per Pd atom) and fcc Pt.", "Our list of phases has no other structure of this formula, so none was compared."], "values": {"formation_energy_eV_per_atom": -0.994, "energy_above_hull_meV_per_atom": 69, "cohesive_energy_eV_per_atom": 6.37, "band_gap_eV": 0.0, "states_at_fermi_level_per_eV_per_atom": 0.51, "unenhanced_sommerfeld_coefficient_mJ_per_K2_per_mol_of_atoms": 1.21, "density_g_per_cm3": 15.59, "volume_Å3_per_atom": 17.05, "magnetic_order": "none", "formation_energy_with_spin_orbit_eV_per_atom": -0.978, "band_gap_with_spin_orbit_eV": 0.0, "states_at_fermi_level_with_spin_orbit_per_eV_per_atom": 0.5, "dimensions_of_bonding": 3, "is_polar": false, "nearest_neighbours_Å": {"Hf–Pt": 2.67, "Pd–Pd": 2.75}, "neighbours": {"Hf": "5 Pt (3 at 2.67 and 2 at 2.75 Å) and 6 Pd (3 at 3.00 and 3 at 3.01 Å)", "Pd1": "2 Pd at 2.75 Å, 6 Hf at 3.00 Å and 6 Pt at 3.01 Å", "Pd2": "2 Pd at 2.75 Å, 6 Pt at 3.01 Å and 6 Hf at 3.01 Å", "Pt": "5 Hf (3 at 2.67 and 2 at 2.75 Å) and 6 Pd at 3.01 Å"}, "shortest_distances_of_other_pairs_Å": {"Hf–Hf": 3.83, "Pt–Pt": 3.83}, "lowest_mixture_of_other_formulas": [{"formula": "HfPd2Pt", "space_group": "P4/mmm", "share_of_atoms": 0.667, "formation_energy_eV_per_atom": -0.983, "structure_is_from": "Alexandria"}, {"formula": "HfPt", "space_group": "Cmcm", "share_of_atoms": 0.333, "formation_energy_eV_per_atom": -1.221, "structure_is_from": "the Materials Project"}], "energy_above_that_mixture_meV_per_atom": 69}, "structure": {"cell": {"a": 4.633, "c": 5.503}, "sites": [["Hf", "2d", "1/3", "2/3", 0.2486], ["Pd", "1a", 0, 0, 0], ["Pd", "1b", 0, 0, 0.5], ["Pt", "2d", "1/3", "2/3", 0.749]], "relaxed_in": "r²SCAN", "before_relaxation": {"source": "a calculated one from the Alexandria database", "space_group": "P-3m1", "cell": {"a": 4.655, "c": 5.541}, "sites": [["Hf", "2d", "1/3", "2/3", 0.2374], ["Pd", "1a", 0, 0, 0], ["Pd", "1b", 0, 0, 0.5], ["Pt", "2d", "1/3", "2/3", 0.7412]]}}, "notes_on_the_results": {"notes": ["No lower state came from starting with parallel or opposed spins."]}, "run_times": {"relaxation_and_ground_state": ["The learned potential PET-MAD, first guess at the structure, which DFT may not use (6 atoms): 14 s on 4 vCPUs (Intel Xeon).", "Our DFT code, r²SCAN single point, 9 runs: from 7 s (6 atoms, 8×8×8 k-mesh, light settings) to 55 s (12 atoms, 243 k-points, spin-polarised, light settings) on 4 vCPUs, summing to 2.5 min.", "Our DFT code, r²SCAN single point, 3 runs (12 atoms, spin-polarised, light settings): from 14 s (224 k-points) to 24 s (256 k-points) on 16 vCPUs, summing to 56 s.", "Our DFT code, r²SCAN relaxation (6 atoms, 448 k-points, 5 steps): 34 s on 4 vCPUs (Intel Xeon).", "Our DFT code, r²SCAN relaxation (6 atoms, 972 k-points, 6 steps): 13 s on 16 vCPUs (AMD EPYC).", "Our DFT code, r²SCAN single point with band energies (6 atoms, 525 k-points, bands at 231 k-points): 37 s on 4 vCPUs (Intel Xeon).", "Our DFT code, r²SCAN single point with density of states (6 atoms, 243 k-points, 1,944-point k-mesh for the density of states): 11 s on 4 vCPUs (AMD EPYC).", "Our DFT code, r²SCAN+SOC single point with density of states (6 atoms, 243 k-points, 1,944-point k-mesh for the density of states): 18 s on 16 vCPUs (AMD EPYC).", "Together these used 39 vCPU-minutes."]}}